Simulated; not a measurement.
{"formula": "SrSi(AsO4)2", "space_group": "C2/m", "property": "band gap under pressure", "method": {"name": "r²SCAN, from cells of slightly less and more volume with the shape and atoms relaxed, at 0 K", "program": "dft", "known_error": "In our tests of r²SCAN on nine mostly stiff crystals without moments, the gap's dE/d ln V was on average 1.0 eV from the measured one and its dE/dP 7 meV per GPa, though a soft crystal's error per GPa can be many times that."}, "notes": ["The remaining notes are on the crystal's structure and ground state.", "The gap in r²SCAN is typically 20 to 30% too narrow, by our tests."], "values": {"gap_slope_with_pressure_meV_per_GPa": 39.7, "gap_slope_with_log_volume_eV": -2.79, "least_direct_gap_slope_with_log_volume_eV": -1.38, "hydrostatic_bulk_modulus_GPa": 70.3}, "structure": {"cell": {"a": 7.902, "b": 5.207, "c": 7.33, "beta": 93.94}, "sites": [["Sr", "2a", 0, 0, 0], ["Si", "2c", 0, 0, 0.5], ["As", "4i", 0.3672, 0, 0.6992], ["O", "4i", 0.2198, 0, 0.5239], ["O", "4i", 0.3104, 0, 0.9123], ["O", "8j", 0.0066, 0.2365, 0.3214]], "relaxed_in": "r²SCAN", "starting_structure": "a guess, made by putting other elements into a structure that a learned potential had relaxed, and scaling its cell"}, "ground_state": {"method": "r²SCAN", "program": "dft", "energy_above_hull_meV_per_atom": 71, "band_gap_eV": 4.3, "magnetic_order": "none"}, "notes_on_the_results": {"notes": ["With 2% less and more volume (steps of 0.02 in ln V), and the shape and atoms relaxed, the pressure changes by +1.47 and −1.35 GPa, which is a bulk modulus of 70.3 GPa. Each 1% of volume changes a by 0.42%, b by 0.09% and c by 0.46%, and the angles too.", "The r²SCAN gap changes by +54 meV when squeezed and by −57 meV when stretched, so dE/d ln V is −2.79 eV and dE/dP is 39.7 meV per GPa.", "The least direct gap changes by +26 meV when squeezed and by −29 meV when stretched, so its dE/d ln V is −1.38 eV and its dE/dP is 19.6 meV per GPa."]}, "run_times": {"this_property": ["r²SCAN relaxation in a fixed cell, 7 runs (12 atoms, 288 k-points): from 10 s (2 steps) to 27 s (6 steps) on 16 vCPUs, summing to 1.9 min.", "r²SCAN single point with band energies, 3 runs (12 atoms, 64 k-points, bands at 42 k-points): 12 s each on 4 vCPUs (Intel Xeon), summing to 36 s.", "Together these used 33 vCPU-minutes."]}}